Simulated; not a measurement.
{"formula": "Mg2MnO3", "space_group": "Immm", "property": "magnetocrystalline anisotropy and orbital moments", "method": {"name": "r²SCAN with spin–orbit coupling, in the projected form, by second variation", "program": "dft", "known_error": "On insulators with first-row d³ or high-spin d⁵ ions in our tests, it missed the measured anisotropy by up to 0.35 meV per magnetic atom. On eight of those in the DFT code, second variation missed by up to 0.13 meV, which was half of that crystal's measured value, and gave the wrong sign for one with a tiny anisotropy. r²SCAN has no unique form for spins that can tilt. On 60 random magnets with small cells, in the DFT code but with older PAW data and coarser k-meshes, the spin–orbit part in its multicollinear form, which we trust less, differed from the projected form's by a median of 21%, and had the other sign for 6. In the projected form, second variation came within 10% of self-consistent runs for 56 of the 58 of those that had both."}, "notes": ["Spin–orbit coupling is added to the collinear state by second variation. In r²SCAN the spin moments within atomic spheres are Mn ±4.14 μB. This calculation leaves out the U, so its moments and gap differ from the ground state's. Without spin–orbit coupling, and on a rough k-mesh, the gap is about 2.4 eV.", "The anisotropy is for 0 K, and includes the dipolar energy. We haven't tested the orbital moments against measurements.", "The remaining notes are on the crystal's structure and ground state.", "In our tests on oxides of divalent Mn or Ni, the gap in r²SCAN with a U was mostly too narrow, by up to 1.8 eV.", "r²SCAN+U can choose the wrong magnetic order, or give one to a crystal that really has none."], "caution": "The crystal's structure or ground state is in some doubt; see the notes after the results.", "values": {"anisotropy_constant_MJ_per_m3": 0.019, "anisotropy_energy_meV_per_magnetic_atom": 0.0069, "easy_axis": "c", "hard_axis": "[1 −0.03 0]", "direction_is_clear_of_the_known_error": false, "orbital_moments_μB": {"spins along c": {"Mn": 0.003}, "spins along [0.05 1 0]": {"Mn": 0.002}}}, "structure": {"cell": {"a": 3.022, "b": 4.298, "c": 9.141}, "sites": [["Mg", "4i", 0, 0, 0.3328], ["Mn", "2a", 0, 0, 0], ["O", "2d", 0.5, 0, 0.5], ["O", "4j", 0.5, 0, 0.1759]], "relaxed_in": "r²SCAN+U (U = 1.7 eV on Mn)", "starting_structure": "a calculated one from the Open Quantum Materials Database"}, "ground_state": {"method": "r²SCAN+U", "program": "dft", "energy_above_hull_meV_per_atom": 22, "magnetic_order": "antiferromagnetic"}, "notes_on_the_results": {"notes": ["In the calculated order, spins are opposed in all of the Mn–Mn pairs at 3.02 Å and in all at 4.30 Å. The real crystal's pattern can be another.", "The easiest direction comes out as c. Spins along [0.05 1 0] cost 0.0069 meV per magnetic atom more, and along [1 −0.03 0], the hardest, 0.1054. The barrier between the first two is K = 0.0186 MJ/m³. K is less than semilocal functionals usually miss by in an insulator, so which direction is easier isn't settled. The order has less symmetry than the crystal, and this is for the domain whose spins are reversed by the shortest step along [1 −1 1] and kept by that along [111].", "In meV per magnetic atom, the energy along [0.05 1 0] less that along c is made of −0.0079 from spin–orbit coupling in second variation and +0.0148 from the dipolar fields between the atoms (without a sample's shape). Half the change in each element's spin–orbit energy is Mg +0.0002, Mn −0.0088, O +0.0005. That splits what two elements cause together equally between them, and would add up to the first part if second order were exact.", "Orbital moments are means over a site's atoms, projected on orthogonalised (Löwdin) atomic orbitals, in second variation, and positive where parallel to the atom's spin.", "The dipolar part is summed over the spin density of the run without spin–orbit coupling. It leaves out each atom's field on itself, taking an atom to be all the points that lie nearest to it. With touching spheres as the atoms, it would be +0.0169 meV per magnetic atom, in place of +0.0148.", "In its projected form, r²SCAN sees the spin density only along the direction that is being tested, so a tilt of the spins away from that direction has no exchange field.", "The finest k-mesh has 800 points, with a smearing of 0.05 eV. The directions are compared by their free energies at that smearing. The PAW data and the cutoff, of 594 eV, are the defaults of the DFT code.", "The remaining notes are on the crystal's structure and ground state.", "Another structure of this formula, one from OQMD in space group P-3m1, lies 6 meV per atom below the crystal."]}, "run_times": {"this_property": ["r²SCAN single point (12 atoms, 100 k-points, spin-polarised): 20 s on 4 vCPUs (Intel Xeon).", "NumPy and SciPy, dipolar sum over the spin density: 8 s on 4 vCPUs (Intel Xeon).", "r²SCAN single point with force-theorem magnetic anisotropy, continued from the converged state (12 atoms, 100 k-points, 800-point k-mesh for the non-self-consistent bands, spin-polarised): 3.6 min on 4 vCPUs (Intel Xeon).", "Together these used 16 vCPU-minutes."]}}